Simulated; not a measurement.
{"material": "amorphous SiO₂/largely crystalline HfO₂ with an oxide layer of 75% Te and 25% La", "family": "dipole layers between amorphous silica and largely crystalline hafnia", "design": {"dopant": "Te", "codopant": "La", "share": 25}, "added_cations_1e14_per_cm2": {"La": 1.81, "Te": 5.44}, "method": "Learned potentials made this structure. NEP89 quenched the two films, and PET-MAD relaxed them, and then, with every mass set to 25 u, melted the middle of the stack at 5000 K, held it at 3200 K for 4.5 ps, cooled it to 1400 K in 9 ps and then to 100 K, and relaxed it. r²SCAN at 500 eV (PAW, Γ point, dipole correction) then relaxed it for up to 12 steps, towards 0.12 eV/Å. Atoms tagged 0 stayed where the potentials put them, and those tagged 2 moved as one body. The undoped stacks' and crystalline oxides' values were calculated beforehand in the DFT code, with the same PAW files. A threshold shift is the vacuum step of a blank, which is the same stack with a layer of HfO₂, less this stack's.", "check_against_measurements": "This method missed its check: for six elements, differences between mean shifts were 0.32 V off, where 0.25 was allowed and predicting no change gives 0.44. That supports a large change's direction, and not its size. The other quantities are unchecked. No measured shift was compared for Te.", "limits": "There is no silicon channel, gate metal or fixed charge, and the layer was put at the interface by hand. The potentials have no explicit long-range electrostatics. PET-MAD's energies favour large dipoles more than r²SCAN's do, so it probably exaggerates differences between layers. The slab's free faces can set its gap. The melt's height is fixed by an assumed volume for each oxide, which the added thickness mostly repeats.", "note": "This is one small glass. Its step scatters from glass to glass by 0.6 to 1.2 V, depending on the layer, so only the mean of many is a prediction. A state's shares are as the DFT code divides it among the atoms, and another division would give other shares.", "zero_of_the_shifts": "The blank only adds HfO₂ to HfO₂, which should shift nothing, yet its vacuum step lies 0.26 ± 0.05 V from that of the stack with no layer, for an unknown cause. So the zero of these shifts is unsure by about that much, and those from the blank were mostly more negative than the measured ones.", "threshold_shift_of_all_cells_V": {"mean": -0.716, "standard_error": 0.081, "cells": 128, "mean_from_the_stack_with_no_layer": -0.451}, "r2SCAN": {"vacuum_step_hafnia_less_silica_eV": -3.152, "slab_gap_eV": 0.537, "highest_filled_state_shares": {"Si": 0.05, "O": 0.95, "Hf": 0.0, "Te": 0.0, "La": 0.0}, "lowest_empty_state_shares": {"Si": 0.0, "O": 0.44, "Hf": 0.09, "Te": 0.44, "La": 0.02}, "threshold_shift_V": 1.759, "largest_force_left_eV_per_angstrom": 0.082, "dopants": {"La": {"effective_coordination_number": 5.99, "oxygen_bond_angstrom": 2.468, "share_of_its_oxygens_on_Si": 0.0, "share_of_its_oxygens_on_Hf": 0.85}, "Te": {"effective_coordination_number": 3.21, "oxygen_bond_angstrom": 1.911, "share_of_its_oxygens_on_Si": 0.28, "share_of_its_oxygens_on_Hf": 0.5}}, "Si_O_Si_bridges": 43, "oxygens_on_one_Si": 10, "O_O_bonds": 0}, "structure_from_the_learned_potentials": {"cell_angstrom": [10.5, 10.5, 30.0], "elements": "Si O O O O O O O O O Si Si O Si O O O O O Si O O Si Si Si O O Si O O O O O Si Si Si Si O O O Si O Si O O Si O Si O O O O O O O Si Si O O Si O Si Si O O Si O O O O O Si Hf Hf O Hf Hf O O O Hf O Hf O O O O O O O O O O O Hf Hf O O O O O O O O O O O Hf O O O Hf O Hf Hf O Hf O O Hf O Hf Hf O O Hf O O Hf O O Hf Hf O Hf O O O Hf O Hf O O Hf O Te O O O O O O O Te O O O O O La O Te Te O Te Te La", "tags": "01001000000011111010000110011010001111010101011010101011001001100001111011121212221222222221112211222112122112121211121212221112211121211112122111111111111111111111111", "positions_angstrom": [[1.001, 0.464, 6.27], [0.87, 8.966, 9.856], [0.733, 9.462, 5.644], [10.414, 1.648, 5.929], [2.121, 0.103, 11.928], [9.079, 9.995, 8.608], [3.467, 5.588, 7.483], [7.79, 6.24, 5.282], [2.524, 7.428, 5.657], [0.857, 7.606, 7.595], [3.625, 1.691, 6.734], [9.263, 5.832, 5.865], [6.587, 1.05, 12.23], [3.511, 9.839, 11.67], [6.402, 6.684, 19.66], [0.767, 2.36, 12.297], [8.18, 6.681, 11.29], [1.061, 4.887, 7.832], [4.461, 5.794, 12.87], [0.24, 6.236, 8.225], [2.949, 3.075, 7.221], [9.174, 3.035, 7.962], [0.988, 7.881, 5.993], [10.056, 3.364, 12.687], [3.489, 2.902, 10.429], [4.939, 6.402, 5.334], [7.831, 2.153, 5.904], [1.221, 1.264, 11.19], [10.396, 6.261, 9.799], [4.55, 7.909, 7.414], [10.449, 0.801, 10.345], [6.599, 3.22, 7.962], [0.977, 0.293, 7.876], [2.572, 4.368, 8.095], [7.318, 2.457, 11.83], [0.128, 10.158, 9.142], [9.149, 5.592, 10.579], [7.466, 9.07, 10.473], [10.41, 6.859, 5.272], [6.18, 7.886, 12.376], [3.802, 6.824, 6.449], [7.697, 2.448, 10.261], [9.294, 2.764, 6.338], [8.134, 4.834, 9.585], [5.089, 1.95, 6.066], [6.92, 7.628, 10.933], [3.11, 4.241, 9.612], [7.906, 3.385, 8.939], [2.25, 1.922, 10.138], [3.947, 0.714, 7.967], [4.458, 10.208, 12.981], [9.305, 6.053, 7.489], [8.174, 1.414, 15.713], [6.349, 5.993, 7.444], [3.542, 3.212, 12.008], [5.68, 0.648, 13.506], [7.565, 9.588, 8.938], [6.233, 4.165, 5.507], [8.706, 9.21, 15.526], [6.339, 5.727, 5.838], [6.504, 0.295, 8.712], [4.968, 0.67, 9.217], [7.547, 10.388, 15.79], [2.498, 0.951, 5.822], [7.126, 8.416, 7.919], [6.422, 2.822, 6.375], [9.533, 4.225, 5.613], [9.834, 4.586, 11.646], [5.871, 7.125, 9.784], [4.852, 2.141, 9.951], [4.348, 10.104, 10.316], [5.906, 7.376, 8.149], [1.89, 2.57, 20.729], [8.964, 3.071, 20.541], [5.114, 1.971, 14.243], [8.867, 7.03, 24.299], [5.183, 8.003, 20.608], [1.863, 8.285, 22.714], [5.161, 4.129, 18.898], [1.867, 0.31, 22.909], [3.616, 9.697, 23.198], [5.366, 8.285, 22.716], [1.967, 5.416, 20.075], [0.119, 5.881, 24.722], [3.616, 3.074, 24.669], [8.866, 5.558, 22.913], [0.116, 8.32, 24.671], [5.364, 3.034, 22.713], [7.112, 3.073, 24.669], [7.116, 8.323, 24.674], [3.617, 0.634, 24.723], [3.616, 9.566, 21.016], [1.598, 3.68, 18.98], [5.07, 9.173, 18.959], [3.616, 4.446, 23.198], [0.116, 9.695, 23.201], [5.45, 1.326, 18.971], [7.148, 4.12, 21.042], [0.117, 3.072, 24.667], [7.115, 0.633, 24.728], [1.867, 3.035, 22.713], [6.905, 10.171, 17.218], [0.364, 4.225, 21.14], [3.617, 5.883, 24.725], [1.768, 9.079, 18.772], [8.865, 8.285, 22.716], [5.368, 0.309, 22.909], [10.376, 3.413, 17.742], [7.363, 1.637, 20.439], [5.365, 5.56, 22.91], [2.591, 5.93, 18.22], [7.116, 9.696, 23.203], [5.028, 6.081, 17.154], [1.868, 7.03, 24.296], [5.602, 2.795, 20.499], [3.385, 7.015, 20.472], [0.021, 0.32, 19.408], [8.865, 0.309, 22.914], [6.255, 3.816, 16.38], [5.367, 1.781, 24.296], [0.012, 1.649, 20.945], [8.866, 1.781, 24.298], [5.366, 7.031, 24.299], [7.114, 5.884, 24.723], [3.315, 4.272, 21.06], [3.759, 0.323, 19.261], [6.922, 9.225, 20.881], [0.117, 0.633, 24.723], [1.867, 1.782, 24.296], [1.899, 1.033, 19.37], [0.796, 1.508, 16.966], [1.839, 8.429, 20.625], [7.115, 4.446, 23.198], [0.599, 6.877, 20.344], [0.117, 4.446, 23.197], [3.813, 1.766, 20.781], [0.152, 9.504, 21.033], [3.588, 4.385, 15.104], [7.002, 10.465, 19.198], [1.869, 5.56, 22.906], [4.662, 3.817, 13.435], [3.612, 8.324, 24.668], [8.865, 3.035, 22.714], [3.473, 4.491, 17.067], [8.938, 3.964, 16.487], [6.478, 5.302, 18.135], [1.291, 4.478, 16.413], [3.427, 2.501, 17.305], [8.704, 2.461, 12.698], [3.376, 8.202, 11.954], [9.411, 1.9, 18.721], [8.9, 9.643, 19.02], [3.309, 10.42, 17.079], [1.141, 5.53, 14.802], [6.411, 3.676, 12.412], [10.306, 3.968, 14.163], [9.312, 4.431, 19.094], [2.183, 7.012, 15.627], [6.495, 10.214, 14.565], [8.834, 7.562, 20.261], [8.703, 7.176, 17.711], [9.845, 8.025, 16.55], [4.578, 7.57, 13.306], [9.973, 6.561, 15.274], [7.711, 3.262, 15.298], [2.489, 1.352, 16.146], [3.353, 7.951, 17.307]]}, "structure_after_r2SCAN": {"cell_angstrom": [10.5, 10.5, 30.0], "elements": "Si O O O O O O O O O Si Si O Si O O O O O Si O O Si Si Si O O Si O O O O O Si Si Si Si O O O Si O Si O O Si O Si O O O O O O O Si Si O O Si O Si Si O O Si O O O O O Si Hf Hf O Hf Hf O O O Hf O Hf O O O O O O O O O O O Hf Hf O O O O O O O O O O O Hf O O O Hf O Hf Hf O Hf O O Hf O Hf Hf O O Hf O O Hf O O Hf Hf O Hf O O O Hf O Hf O O Hf O Te O O O O O O O Te O O O O O La O Te Te O Te Te La", "tags": "01001000000011111010000110011010001111010101011010101011001001100001111011121212221222222221112211222112122112121211121212221112211121211112122111111111111111111111111", "positions_angstrom": [[1.001, 0.464, 6.27], [0.944, 9.075, 9.938], [0.733, 9.462, 5.644], [10.414, 1.648, 5.929], [2.096, 0.146, 11.956], [9.079, 9.995, 8.608], [3.467, 5.588, 7.483], [7.79, 6.24, 5.282], [2.524, 7.428, 5.657], [0.857, 7.606, 7.595], [3.625, 1.691, 6.734], [9.263, 5.832, 5.865], [6.661, 1.001, 12.247], [3.429, 9.829, 11.588], [6.602, 6.408, 19.667], [0.81, 2.4, 12.232], [8.175, 6.69, 11.29], [1.061, 4.887, 7.832], [4.429, 5.754, 12.687], [0.24, 6.236, 8.225], [2.949, 3.075, 7.221], [9.174, 3.035, 7.962], [0.988, 7.881, 5.993], [10.097, 3.37, 12.644], [3.486, 2.863, 10.389], [4.939, 6.402, 5.334], [7.831, 2.153, 5.904], [1.199, 1.256, 11.131], [10.389, 6.264, 9.799], [4.55, 7.909, 7.414], [10.398, 0.9, 10.293], [6.599, 3.22, 7.962], [0.977, 0.293, 7.876], [2.572, 4.368, 8.095], [7.388, 2.405, 11.819], [0.146, 10.159, 9.165], [9.137, 5.604, 10.568], [7.446, 9.079, 10.478], [10.41, 6.859, 5.272], [6.159, 7.861, 12.363], [3.802, 6.824, 6.449], [7.74, 2.424, 10.255], [9.294, 2.764, 6.338], [8.114, 4.833, 9.594], [5.089, 1.95, 6.066], [6.917, 7.629, 10.916], [3.1, 4.225, 9.617], [7.906, 3.385, 8.939], [2.27, 1.868, 10.087], [3.947, 0.714, 7.967], [4.422, 10.176, 12.904], [9.305, 6.053, 7.489], [8.172, 1.112, 15.733], [6.349, 5.993, 7.444], [3.545, 3.141, 11.983], [5.659, 0.582, 13.443], [7.565, 9.588, 8.938], [6.233, 4.165, 5.507], [8.608, 8.907, 15.364], [6.339, 5.727, 5.838], [6.504, 0.295, 8.712], [4.971, 0.662, 9.201], [7.502, 10.102, 15.703], [2.498, 0.951, 5.822], [7.126, 8.416, 7.919], [6.422, 2.822, 6.375], [9.533, 4.225, 5.613], [9.805, 4.6, 11.647], [5.864, 7.116, 9.784], [4.872, 2.13, 9.945], [4.337, 10.095, 10.286], [5.906, 7.376, 8.149], [2.016, 2.31, 20.642], [9.123, 2.816, 20.436], [5.144, 1.932, 14.186], [9.01, 6.706, 24.237], [5.333, 7.703, 20.552], [2.006, 7.96, 22.652], [5.323, 3.89, 18.942], [2.009, -0.014, 22.847], [3.759, 9.372, 23.136], [5.508, 7.96, 22.654], [2.16, 5.15, 19.97], [0.262, 5.556, 24.66], [3.758, 2.749, 24.607], [9.009, 5.234, 22.85], [0.259, 7.996, 24.609], [5.507, 2.71, 22.651], [7.255, 2.748, 24.606], [7.258, 7.998, 24.612], [3.76, 0.309, 24.661], [3.752, 9.268, 20.988], [1.787, 3.452, 18.87], [5.168, 8.859, 18.914], [3.759, 4.121, 23.136], [0.259, 9.371, 23.138], [5.518, 1.008, 18.92], [7.298, 3.794, 20.989], [0.259, 2.748, 24.605], [7.258, 0.309, 24.665], [2.009, 2.711, 22.651], [6.922, 9.806, 17.147], [0.516, 3.927, 21.059], [3.76, 5.558, 24.663], [2.096, 8.87, 18.768], [9.008, 7.96, 22.654], [5.511, -0.015, 22.846], [10.565, 3.193, 17.606], [7.519, 1.364, 20.266], [5.508, 5.235, 22.847], [2.828, 5.734, 18.156], [7.258, 9.371, 23.14], [5.262, 5.833, 17.154], [2.01, 6.706, 24.234], [5.727, 2.475, 20.43], [3.547, 6.7, 20.497], [0.153, 0.065, 19.405], [9.008, -0.016, 22.851], [6.377, 3.434, 16.596], [5.509, 1.456, 24.234], [0.148, 1.351, 20.932], [9.009, 1.456, 24.236], [5.508, 6.706, 24.236], [7.257, 5.559, 24.66], [3.442, 3.964, 21.004], [3.805, 0.005, 19.21], [7.046, 8.95, 20.825], [0.259, 0.309, 24.661], [2.01, 1.458, 24.234], [1.987, 0.845, 19.205], [0.984, 1.414, 16.692], [2.007, 8.111, 20.58], [7.257, 4.122, 23.136], [0.768, 6.589, 20.198], [0.26, 4.122, 23.135], [3.903, 1.455, 20.714], [0.308, 9.178, 20.969], [3.848, 4.433, 15.064], [7.074, 10.161, 19.114], [2.011, 5.236, 22.844], [4.731, 3.802, 13.305], [3.755, 7.999, 24.606], [9.008, 2.71, 22.652], [3.659, 4.29, 16.983], [9.051, 3.597, 16.383], [6.655, 5.012, 18.146], [1.431, 4.369, 16.311], [3.593, 2.307, 17.058], [8.754, 2.447, 12.728], [3.312, 8.185, 11.854], [9.68, 1.678, 18.653], [9.013, 9.439, 18.962], [3.429, 10.215, 16.975], [1.186, 5.448, 14.727], [6.477, 3.638, 12.377], [10.406, 3.979, 14.114], [9.465, 4.179, 18.998], [2.068, 7.003, 15.658], [6.385, 10.087, 14.53], [9.003, 7.313, 20.144], [8.934, 6.997, 17.646], [9.905, 7.903, 16.382], [4.51, 7.519, 13.159], [9.994, 6.412, 15.17], [7.688, 2.935, 15.34], [2.678, 1.119, 15.955], [3.549, 7.75, 17.146]]}, "run_times": ["melt and quench of 2 cells with the learned potential PET-MAD, 64 runs (167 atoms): 2,096 to 5,328 s each on 4 vCPUs (AMD EPYC, Intel Xeon).", "r²SCAN relaxation, 128 runs (167 atoms): 142 to 1,165 s each on 16 vCPUs (AMD EPYC, Intel Xeon).", "HSE06 single point, 4 runs (167 atoms): 651 to 1,505 s each on 16 vCPUs (AMD EPYC, Intel Xeon)."]}